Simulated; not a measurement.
{"formula": "Li4CoFe3(PO4)4", "space_group": "Pm", "property": "refractive index and optical absorption", "method": {"name": "r²SCAN+U by independent particles, moved to HSE06's gap, without excitons, local fields, phonons or spin–orbit coupling", "program": "dft", "known_error": "We have no test on magnets, and in our tests on 54 other crystals with direct gaps over 1.2 eV, it missed the refractive index measured below the gap by 3% on average."}, "notes": ["In a magnet one shift for all transitions is crude, and those within an ion's own shell, which colour many such crystals, are missing.", "The onsets share the error of HSE06's gap. In our tests on 44 magnetic insulators of 3d metals, HSE06 missed the measured gap, mostly an edge of absorption, by 0.7 eV on average, and was usually too wide.", "Coordinates of k are in the reciprocal axes of the conventional cell.", "The remaining notes are on the crystal's structure and ground state.", "In our tests on oxides, the gap in r²SCAN with a U missed measured ones by 0.5 eV on average, and was about as often too wide as too narrow.", "r²SCAN+U can choose the wrong magnetic order, or give one to a crystal that really has none."], "structure": {"cell": {"a": 4.692, "b": 5.99, "c": 10.281, "beta": 90.09}, "sites": [["Li", "2c", 0, 0.2509, 0], ["Li", "2c", 0.4988, 0.2507, 0.4963], ["Co", "1a", 0.5197, 0, 0.2162], ["Fe", "1a", 0.9708, 0, 0.7178], ["Fe", "1b", 0.0284, 0.5, 0.2789], ["Fe", "1b", 0.4716, 0.5, 0.7804], ["P", "1a", 0.0811, 0, 0.4029], ["P", "1a", 0.4166, 0, 0.9063], ["P", "1b", 0.5847, 0.5, 0.0933], ["P", "1b", 0.9158, 0.5, 0.592], ["O", "1a", 0.2056, 0, 0.5415], ["O", "1a", 0.2902, 0, 0.0447], ["O", "1a", 0.7411, 0, 0.905], ["O", "1a", 0.7568, 0, 0.3992], ["O", "1b", 0.2405, 0.5, 0.5933], ["O", "1b", 0.26, 0.5, 0.0935], ["O", "1b", 0.7116, 0.5, 0.9549], ["O", "1b", 0.7889, 0.5, 0.4538], ["O", "2c", 0.2175, 0.2034, 0.3317], ["O", "2c", 0.2832, 0.2041, 0.8347], ["O", "2c", 0.7176, 0.2948, 0.1644], ["O", "2c", 0.7829, 0.2957, 0.6635]], "relaxed_in": "r²SCAN+U (U = 2.3 eV on Co and 2.5 eV on Fe)", "starting_structure": "a calculated one from the Materials Project"}, "values": {"refractive_index_at_long_wavelengths": 1.7, "electronic_permittivity": 2.9, "refractive_index_at_589_nm": 1.72, "refractive_index_at_589_nm_by_polarisation": {"along b": 1.72, "at 10° from c": 1.72, "at 10° from a": 1.73}, "birefringence_at_long_wavelengths": 0.013, "birefringence_at_589_nm": 0.011, "abbe_number": 58, "onset_of_direct_absorption_at_1_per_μm_eV": 4.52, "onset_above_band_gap_eV": 1.11, "onset_of_direct_absorption_at_10_per_μm_eV": 6.42, "direct_absorption_at_589_nm_per_μm": 0, "efficiency_of_an_ideal_solar_cell_0.5_μm_thick_by_direct_absorption_percent": 0.1}, "ground_state": {"method": "r²SCAN+U", "program": "dft", "energy_above_hull_meV_per_atom": 1, "magnetic_order": "ferrimagnetic"}, "notes_on_the_results": {"notes": ["Every transition is moved up by 0.86 eV, which makes the least direct gap 3.52 eV, as in HSE06. The band gap in HSE06 is 3.41 eV, and without a phonon or the flip of a spin nothing is absorbed between the two.", "The transition across r²SCAN+U's least direct gap, at the zone-boundary point k = (0.5, 0, 0), is forbidden or nearly so: its Kane energy 2|p|²/m is under 0.01 eV. No transition at that point up to 3.0 eV higher has a mean Kane energy of 1 eV.", "Direct absorption that is under 1 per μm, but can still matter in a thick piece, begins at the least direct gap of 3.52 eV.", "Some polarisation reaches 1 per μm at 4.43 eV, and each has done so by 4.83 eV. But they don't all reach it at once until 5.37 eV."]}, "run_times": {"this_property": ["HSE06 single point with band energies (28 atoms, 30 k-points, bands at 6 k-points, spin-polarised): 97 s on 16 vCPUs (Intel Xeon).", "r²SCAN+U single point with independent-particle optics (28 atoms, 140 k-points, 70-point k-mesh for the optics, 187 bands, k·p interpolation between the k-points, spin-polarised): 49 s on 16 vCPUs (AMD EPYC).", "r²SCAN+U single point with independent-particle optics (28 atoms, 140 k-points, 1 k-point for the optics, 60 empty bands, spin-polarised): 4.7 min on 16 vCPUs (Intel Xeon).", "Together these used 1.9 vCPU-hours."]}}